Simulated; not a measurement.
{"formula": "C5H5AgO4", "space_group": "P2_1", "property": "electric field gradients and quadrupole couplings", "method": {"name": "r²SCAN+rVV10", "program": "dft", "known_error": "In our tests on 74 crystals, 83 quadrupole couplings of various elements lay typically 10% from the measured ones, and within 25% four times in five, though small ones can be far off."}, "notes": ["The gradients are for atoms at rest. Vzz is the tensor's principal value of largest size. A coupling is the size of eQVzz/h, for the isotope's tabulated quadrupole moment Q (Stone, IAEA, INDC(NDS)-0833, 2021). A site's number counts its element's sites in the structure's order.", "Our tests had no ²H. Where water or a CH₃, NH₃ or NH₄ group turns, a measured coupling is an average, and can be far smaller.", "The remaining notes are on the crystal's structure and ground state.", "r²SCAN+rVV10 puts Cu's and Ag's filled d levels too high, so such a compound's gap is typically 0.6 to 1.1 eV too narrow, and can close."], "caution": "Some of these results are doubtful; see the notes after them.", "values": {"sites": {"Ag1": {"Vzz_1e21_V_per_m2": -8.77, "asymmetry": 0.57}, "Ag2": {"Vzz_1e21_V_per_m2": -12.2, "asymmetry": 0.86}, "H1": {"Vzz_1e21_V_per_m2": 2.8, "asymmetry": 0.03, "isotope": "2H", "quadrupole_coupling_size_MHz": 0.193, "highest_NQR_line_MHz": 0.147}, "H2": {"Vzz_1e21_V_per_m2": 2.76, "asymmetry": 0.04, "isotope": "2H", "quadrupole_coupling_size_MHz": 0.191, "highest_NQR_line_MHz": 0.145}, "H3": {"Vzz_1e21_V_per_m2": 2.63, "asymmetry": 0.06, "isotope": "2H", "quadrupole_coupling_size_MHz": 0.182, "highest_NQR_line_MHz": 0.139}, "H4": {"Vzz_1e21_V_per_m2": 2.76, "asymmetry": 0.03, "isotope": "2H", "quadrupole_coupling_size_MHz": 0.191, "highest_NQR_line_MHz": 0.144}, "H5": {"Vzz_1e21_V_per_m2": 2.73, "asymmetry": 0.03, "isotope": "2H", "quadrupole_coupling_size_MHz": 0.188, "highest_NQR_line_MHz": 0.143}, "H6": {"Vzz_1e21_V_per_m2": 2.79, "asymmetry": 0.02, "isotope": "2H", "quadrupole_coupling_size_MHz": 0.193, "highest_NQR_line_MHz": 0.146}, "H7": {"Vzz_1e21_V_per_m2": 2.74, "asymmetry": 0.04, "isotope": "2H", "quadrupole_coupling_size_MHz": 0.189, "highest_NQR_line_MHz": 0.144}, "H8": {"Vzz_1e21_V_per_m2": 2.77, "asymmetry": 0.03, "isotope": "2H", "quadrupole_coupling_size_MHz": 0.191, "highest_NQR_line_MHz": 0.145}, "H9": {"Vzz_1e21_V_per_m2": 2.7, "asymmetry": 0.07, "isotope": "2H", "quadrupole_coupling_size_MHz": 0.187, "highest_NQR_line_MHz": 0.143}, "H10": {"Vzz_1e21_V_per_m2": 2.8, "asymmetry": 0.02, "isotope": "2H", "quadrupole_coupling_size_MHz": 0.193, "highest_NQR_line_MHz": 0.146}, "C1": {"Vzz_1e21_V_per_m2": 3.81, "asymmetry": 0.43}, "C2": {"Vzz_1e21_V_per_m2": 4.15, "asymmetry": 0.25}, "C3": {"Vzz_1e21_V_per_m2": -4.05, "asymmetry": 0.94}, "C4": {"Vzz_1e21_V_per_m2": 1.11, "asymmetry": 0.72}, "C5": {"Vzz_1e21_V_per_m2": 1.3, "asymmetry": 0.81}, "C6": {"Vzz_1e21_V_per_m2": 1.44, "asymmetry": 0.81}, "C7": {"Vzz_1e21_V_per_m2": 0.96, "asymmetry": 0.9}, "C8": {"Vzz_1e21_V_per_m2": 4.69, "asymmetry": 0.2}, "C9": {"Vzz_1e21_V_per_m2": -3.99, "asymmetry": 0.87}, "C10": {"Vzz_1e21_V_per_m2": 3.81, "asymmetry": 0.39}, "O1": {"Vzz_1e21_V_per_m2": -11.1, "asymmetry": 0.72, "Vzz_axis": "at 82° to its shortest bond (to C)", "isotope": "17O", "quadrupole_coupling_size_MHz": 6.86, "highest_NQR_line_MHz": 1.9}, "O2": {"Vzz_1e21_V_per_m2": -10.8, "asymmetry": 0.9, "Vzz_axis": "at 84° to its shortest bond (to C)", "isotope": "17O", "quadrupole_coupling_size_MHz": 6.71, "highest_NQR_line_MHz": 1.8}, "O3": {"Vzz_1e21_V_per_m2": -13.5, "asymmetry": 0.22, "Vzz_axis": "at 88° to its shortest bond (to C)", "isotope": "17O", "quadrupole_coupling_size_MHz": 8.36, "highest_NQR_line_MHz": 2.48}, "O4": {"Vzz_1e21_V_per_m2": 14.2, "asymmetry": 0.63, "Vzz_axis": "at 37° to its shortest bond (to C)", "isotope": "17O", "quadrupole_coupling_size_MHz": 8.81, "highest_NQR_line_MHz": 2.48}, "O5": {"Vzz_1e21_V_per_m2": 15.1, "asymmetry": 0.52, "Vzz_axis": "at 38° to its shortest bond (to C)", "isotope": "17O", "quadrupole_coupling_size_MHz": 9.36, "highest_NQR_line_MHz": 2.68}, "O6": {"Vzz_1e21_V_per_m2": 10.4, "asymmetry": 1.0, "isotope": "17O", "quadrupole_coupling_size_MHz": 6.41, "highest_NQR_line_MHz": 1.7}, "O7": {"Vzz_1e21_V_per_m2": -14.2, "asymmetry": 0.04, "Vzz_axis": "at 90° to its shortest bond (to C)", "isotope": "17O", "quadrupole_coupling_size_MHz": 8.76, "highest_NQR_line_MHz": 2.63}, "O8": {"Vzz_1e21_V_per_m2": -11.0, "asymmetry": 0.75, "Vzz_axis": "at 83° to its shortest bond (to C)", "isotope": "17O", "quadrupole_coupling_size_MHz": 6.79, "highest_NQR_line_MHz": 1.87}}}, "structure": {"cell": {"a": 9.316, "b": 5.282, "c": 12.572, "beta": 108.27}, "sites": [["Ag", "2a", 0.1643, 0, 0.2772], ["Ag", "2a", 0.3215, 0.5562, 0.2958], ["H", "2a", 0.0748, 0.269, 0.6437], ["H", "2a", 0.1095, 0.0219, 0.0543], ["H", "2a", 0.1423, 0.6879, 0.8901], ["H", "2a", 0.1607, 0.7022, 0.6624], ["H", "2a", 0.2599, 0.1507, 0.6739], ["H", "2a", 0.261, 0.37, 0.0236], ["H", "2a", 0.265, 0.8106, 0.081], ["H", "2a", 0.3284, 0.568, 0.7546], ["H", "2a", 0.3371, 0.8224, 0.5627], ["H", "2a", 0.412, 0.1911, 0.111], ["C", "2a", 0.0176, 0.0354, 0.8395], ["C", "2a", 0.1599, 0.8907, 0.9046], ["C", "2a", 0.1672, 0.2978, 0.5097], ["C", "2a", 0.1838, 0.3033, 0.6319], ["C", "2a", 0.2069, 0.9678, 0.0289], ["C", "2a", 0.2504, 0.5643, 0.6696], ["C", "2a", 0.3166, 0.1852, 0.0342], ["C", "2a", 0.3297, 0.623, 0.5821], ["C", "2a", 0.3713, 0.1404, 0.935], ["C", "2a", 0.485, 0.4995, 0.6194], ["O", "2a", 0.0334, 0.2616, 0.8161], ["O", "2a", 0.1056, 0.4149, 0.1803], ["O", "2a", 0.1018, 0.1414, 0.4407], ["O", "2a", 0.2357, 0.4992, 0.4811], ["O", "2a", 0.284, 0.9637, 0.8665], ["O", "2a", 0.409, 0.1279, 0.3162], ["O", "2a", 0.474, 0.2391, 0.9114], ["O", "2a", 0.4927, 0.273, 0.5914]], "relaxed_in": "r²SCAN+rVV10", "starting_structure": "a measured one from the Crystallography Open Database"}, "ground_state": {"method": "r²SCAN+rVV10", "program": "dft", "energy_above_hull_meV_per_atom": 205, "magnetic_order": "none"}, "notes_on_the_results": {"notes": ["By Löwdin's projections, O4's p orbital along the axis of Vzz holds 1.28 electrons, and the two across it 1.70 each on average; O5's p orbital along the axis of Vzz holds 1.27 electrons, and the two across it 1.70 each on average; O7's p orbital along the axis of Vzz holds 1.81 electrons, and the two across it 1.48 each on average. These counts move charge from anions to cations, so they compare only between sites with like neighbours, and to about 0.03 electron. In our tests such counts followed large changes of a gradient, but not always those of about 10%.", "Where the asymmetry is near 1, Vzz's sign and axis say little.", "The remaining notes are on the crystal's structure and ground state.", "Its volume ends 7% smaller than in the measured structure from which it began. The calculation leaves out thermal and zero-point expansion."]}, "run_times": {"this_property": ["r²SCAN+rVV10 single point with electric field gradients (60 atoms, 72 k-points): 41 s on 16 vCPUs (AMD EPYC).", "r²SCAN+rVV10 single point (60 atoms, 72 k-points): 53 s on 16 vCPUs (AMD EPYC).", "Together these used 25 vCPU-minutes."]}}